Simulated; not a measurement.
{"formula": "OsTe2", "space_group": "Pa-3", "property": "the gap in a hybrid whose share of exact exchange follows the crystal's screening", "method": {"name": "a dielectric-dependent hybrid, starting from the crystal as relaxed in HSE06", "program": "dft", "run_in": "DD-r²SCANH", "by_quantity": ["band gap: DD-r²SCANH; without spin–orbit coupling, which may invert its bands"], "in_general": "DD-r²SCANH is r²SCAN with a share 1/ε∞ of exact exchange at every range. Elements beyond Ni bring spin–orbit coupling, except beside some lanthanides. Zero-point motion, narrowing wide gaps by up to 1 eV, is omitted. Allowing for both, over 39 solids (Riemelmoser et al., 2026, Nat. Commun. 17, 8323) its mean error was 0.1 eV for gaps under 4.5 eV and 0.4 above. HSE06 rivals it only below 2 eV. The DFT code gives the permittivity and the levels, and our own scripts find the band edges among them.", "caveats": ["This hybrid has no fitted number, but its authors chose r²SCAN as its base by agreement with measured band gaps, and this crystal may have been among those compared."]}, "notes": ["That share is the inverse of the electronic permittivity, which by perturbation theory in r²SCAN is 16.3."], "values": {"band_gap_by_DD-r²SCANH_in_eV": null, "excess_of_the_least_direct_gap_over_the_band_gap_by_DD-r²SCANH_in_eV": null, "electronic_permittivity_by_r²SCAN": 16.34}, "structure": {"cell": {"a": 6.398}, "sites": [["Os", "4a", 0, 0, 0], ["Te", "8c", 0.374, 0.374, 0.374]], "relaxed_in": "HSE06", "starting_structure": "a measured one from the Crystallography Open Database"}, "notes_on_the_results": {"notes": ["The DFT code calculated the crystal as relaxed in HSE06, with no atom moved, in the dielectric-dependent hybrid DD-r²SCANH, which here is r²SCAN with 6.1% exact exchange at every range.", "Band gap in DD-r²SCANH, without spin–orbit coupling: 0.39 eV, indirect, from a point near k = (0.36, 0, 0) to Γ. The least direct gap is 0.53 eV, at Γ. Here k is in the reciprocal axes of the conventional cell.", "The gap with the coupling isn't given. The coupling leaves r²SCAN with little or no gap, so this calculation can't rule out that it inverts the bands, which this hybrid would misjudge.", "With no exact exchange and no spin–orbit coupling, r²SCAN gives this structure a gap of 0.11 eV."]}, "run_times": {"this_calculation": ["r²SCAN single point, 2 runs (12 atoms): 5 s (32 k-points) and 8 s (128 k-points) on 4 vCPUs (AMD EPYC).", "r²SCAN single point with band energies (12 atoms, 5×5×5 k-mesh, bands at 36 k-points): 17 s on 4 vCPUs (AMD EPYC).", "r²SCAN DFPT permittivity and Born charges with their ground state (12 atoms, 128 k-points, 686-point k-mesh for the density and further k-points of its own for the field's response): 41 s on 16 vCPUs (AMD EPYC).", "r²SCAN-based global hybrid single point, 2 runs (12 atoms, 54 k-points): 21 to 34 s each on 16 vCPUs (AMD EPYC).", "r²SCAN-based global hybrid single point with band energies, 2 runs (12 atoms, 54 k-points): 43 s (bands at 2 k-points) and 99 s (bands at 1 k-point) on 16 vCPUs.", "r²SCAN+SOC single point with band energies (12 atoms, 54 k-points, with a search for the band edges over many further k-points): 16 s on 16 vCPUs (Intel Xeon).", "Together these used 70 vCPU-minutes."]}}